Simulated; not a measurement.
{"fragment": "Al(CH3CH(CH2)CH3)(CH3O)", "formula": "AlC5H12O", "abbreviations": {"CH3CH(CH2)CH3": "isobutyl, C4H9"}, "face": "D0₂₃-ZrAl₃(110)", "about": "Part of a network of reactions for the thermal atomic layer deposition of ZrAl3 on itself. The slab was cut from the crystal at rev-vdW-DF2's lattice (a = 4.007, c = 17.296 Å), and is 8.6 Å thick, with its lowest 57% of atoms held and Al outermost. In rev-vdW-DF2 it had the lowest surface energy of 26 endings of 5 low-index faces that aren't polar, each in its smallest cell, at chemical potentials midway between those of the film's equilibria with its two neighbouring solids. In rev-vdW-DF2's tests of this slab with Cl, CO and an adatom, a finer k-mesh than the energies' moved an energy of adsorption by up to 0.03 eV (1.9%), a wider cell (where the site was the same) by 0.01 eV (0.7%), and more held layers by 0.05 eV (3.6%), where the percentages are of those energies' mean size. The film is taken to be this form of the crystal, though it may grow in another, or be amorphous.", "method": "Plane-wave PAW DFT. rev-vdW-DF2 made the structures and vibrations, from starts that learned potentials proposed, and r²SCAN+rVV10, optB88-vdW and RPBE are single points on those structures. optB88-vdW is close kin to rev-vdW-DF2, so their agreement shows little, and RPBE has no dispersion, so it binds large fragments too weakly. A star marks what is adsorbed. Each fragment is alone in its cell on a clean face, where a film that grows is crowded and rough. Energies are electronic, with no zero-point energy unless they say so. The slab is Al66Zr18, with its lowest 48 atoms held, in a cell of 1.47 nm² by 27.5 Å, with a dipole correction. Its k-mesh is 2×2 shifted for structures and 3×3 shifted for energies, which are extrapolated from a Gaussian smearing of 0.2 eV. Each energy had a search for lower electronic states. rev-vdW-DF2's also tested for a magnet, and the other methods have spin only where it found one. Free molecules and solids were relaxed in rev-vdW-DF2 too, in cells and meshes of their own, and each method has one cutoff for them and the slab. Atoms count as bonded within 1.22 times the sum of their covalent radii plus 0.1 Å, and hollows of different stacking aren't told apart. Wavenumbers are with the slab held still, so by the reduced mass the stretch of a bond to one of its atoms is too low, by up to about half where that atom is much the lighter.", "search": "The learned potential PET-MAD relaxed 112 starts, which were made by docking it at random sites. It then tried 96 changes to the lowest. Another learned potential relaxed 144 more starts. DFT relaxed 5 of the proposed structures.", "known_errors": ["Against 9 binding energies of H, O and small molecules on Ru, Rh and Ir, derived from measurements, the mean absolute error was 0.33 eV (29% of the mean size) in rev-vdW-DF2, 0.49 (43%) in r²SCAN+rVV10, 0.33 (29%) in optB88-vdW and 0.29 (25%) in RPBE. In rev-vdW-DF2, all of them were too strong. RPBE's error is mostly that of NH₃ and two alkanes, which it binds too weakly or not at all. In rev-vdW-DF2, 7 differences between them of over 0.2 eV (0.61 on average) were 25% off, and 100% had the right sign. So rev-vdW-DF2 missed our pass mark (0.2 eV and 25%, with differences under 50% off and 85% right in sign). Trends between faces are barely tested. No measured case had a halogen, a precursor or a large ligand, or was on Mo or a compound.", "In all 26 whole reactions that were checked against tabulated enthalpies (of metal halides, carbonyls and RuO₄), all four methods put the way from the gaseous precursor to the film too far uphill, by a mean 1.6 to 1.9 eV a molecule (47% to 57% of the mean size). Their spread doesn't show this error, and how it's shared among the steps is unknown.", "A random 75 early fragments were searched again, about three times as hard and from another seed. In rev-vdW-DF2 that found a state over 0.1 eV lower (3% of a mean formation energy) in 6 of them, by at most 0.8 eV. The larger ones among them had had about 50 to 65 starts on PET-MAD, where later ones have 112."], "first_starts_that_became_something_else_on_PET-MAD": {"Al(CH3CH(CH2)CH3)* + CH3O*": 1}, "formation_energy_eV": {"reaction": "Al(solid) + 5 CH4(g) + H2O(g) → Al(CH3CH(CH2)CH3)(CH3O)* + 5 H2(g)", "rev-vdW-DF2": 1.11, "r²SCAN+rVV10": 1.46, "optB88-vdW": 0.86, "RPBE": 2.83, "range": "1.97 eV, 126% of their mean size (0.60 eV without RPBE)", "signs": "agree"}, "in_rev-vdW-DF2": {"bonded": "Al to 4 Al and 1 Zr; O to 1 Al", "bonds_to_the_slab_Å": {"Al1–Zr(s)": [2.82], "Al1–Al(s)": [2.85, 2.97, 3.01, 3.15], "O19–Al(s)": [1.89]}, "own_bonds_Å": {"Al1–C2": 1.99, "C2–C5": 1.54, "C5–C7": 1.53, "C5–C11": 1.53, "Al1–O19": 1.87, "C15–O19": 1.44}, "bader_charge_e": -0.5, "bader_charges_e": {"Al1": 1.21, "C2": -0.68, "C5": 0.08, "C7": 0.02, "C11": 0.03, "C15": 0.47, "O19": -1.48}, "work_function_eV": {"clean": 4.21, "with_it": 3.91}, "d_band_centre_of_the_bonded_atoms_when_clean_eV": 1.24, "largest_move_of_a_slab_atom_Å": 0.18, "poses_and_their_eV_above_it_on_the_structures_mesh": [["Al to 4 Al and 1 Zr; O to 1 Al", 0.0], ["Al to 3 Al and 1 Zr; O to 1 Al", 0.01], ["Al to 4 Al and 1 Zr; O to 1 Al", 0.02]], "structure_Å": "Al1 0.00 0.00 1.31; C2 0.31 1.01 3.00; H3 0.03 0.42 3.89; H4 -0.36 1.89 2.99; C5 1.78 1.48 3.14; H6 2.09 1.94 2.17; C7 2.71 0.30 3.43; H8 2.65 -0.48 2.65; H9 3.76 0.62 3.47; H10 2.46 -0.16 4.40; C11 1.92 2.56 4.21; H12 2.96 2.91 4.29; H13 1.29 3.43 3.98; H14 1.62 2.17 5.20; C15 -0.09 -2.63 2.79; H16 0.48 -3.57 2.72; H17 0.23 -2.07 3.69; H18 -1.16 -2.86 2.85; O19 0.18 -1.83 1.62; Zr(s) -0.16 0.27 -1.49; Al(s) -0.69 2.77 -0.02; Al(s) -2.64 0.70 0.05; Al(s) 2.45 -0.25 -0.35; Al(s) 0.38 -2.42 -0.16"}, "run_times": ["a search for a fragment's poses with the learned potential PET-MAD (103 atoms): 1,058 s on 16 vCPUs (Intel Xeon).", "relaxations with a learned potential, and not DFT (103 atoms): 22 s on one shared H100.", "rev-vdW-DF2 relaxation of a slab, 6 runs (84 to 103 atoms): 34 to 422 s each on 16 vCPUs (AMD EPYC, Intel Xeon).", "rev-vdW-DF2 single point on a slab, with a search for lower electronic states, 4 runs (84 to 103 atoms): 20 to 386 s each on 16 vCPUs (AMD EPYC, Intel Xeon).", "r²SCAN+rVV10 single point on a slab, with a search for lower electronic states, 2 runs (84 to 103 atoms): 112 to 157 s each on 16 vCPUs (AMD EPYC).", "optB88-vdW single point on a slab, with a search for lower electronic states, 2 runs (84 to 103 atoms): 71 to 110 s each on 16 vCPUs (AMD EPYC, Intel Xeon).", "RPBE single point on a slab, with a search for lower electronic states, 2 runs (84 to 103 atoms): 30 to 69 s each on 16 vCPUs (AMD EPYC, Intel Xeon).", "rev-vdW-DF2 force constants of an adsorbate by finite differences in the DFT code, 4 runs (103 atoms): 432 to 682 s each on 16 vCPUs (AMD EPYC, Intel Xeon)."]}